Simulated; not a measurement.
{"formula": "HfRhPdSn", "space_group": "F-43m", "property": "orbital make-up of the electronic states", "method": {"name": "r²SCAN, with Löwdin's projections of the states", "program": "our DFT code", "known_error": "In our tests on 61 crystals, our DFT code and VASP agreed within 0.05 eV on a centre and 1 point on a share nine times in ten, but another choice of orbitals often changes a share by 10 to 60% of itself, and typically moves a centre by 0.1 eV, or by 0.3 for an early metal's d and 0.7 for a metal's p."}, "notes": ["Our DFT code projects the states on free atoms' orbitals, made orthogonal by Löwdin's method, and our own script averages over energy, so counts and shares are approximate.", "A shell's centre is the mean energy of the middle 80% of its filled states, over all its element's atoms, and its marks are the means around their 10% and 90% points. Its count includes its share of the bonds, so a formally empty shell has one too.", "Energies are from the Fermi level, and states are counted down to −12 eV, or −17 for Hf 5d, Sn 5s and Sn 5p. A shell may have gaps between its marks, so its centre is a mean and needn't be a level. Weight in a distant band can pull a mark far out, and the centre too.", "Densities of states are of both spins, and are converged to about 5%, except beside narrow peaks and in dips. Those at the Fermi level are averaged over about 0.1 eV, so beside a steep edge they take in its tail.", "The rest of the states lies in shells that aren't named, such as most elements' outer s, or in no orbital, as between the atoms. Most metals' empty p shells aren't projected on, so their neighbours' counts and shares take in part of that weight.", "These states are calculated without spin–orbit coupling, which would split Hf 5d and Sn 5p."], "values": {"filled_shells": {"Hf 5d": {"electrons_per_atom": 2.8, "centre_eV": -3.25, "lower_mark_eV": -6.5, "upper_mark_eV": -0.5}, "Rh 4d": {"electrons_per_atom": 8.4, "centre_eV": -2.81, "lower_mark_eV": -4.7, "upper_mark_eV": -1.1}, "Pd 4d": {"electrons_per_atom": 9.3, "centre_eV": -3.93, "lower_mark_eV": -5.3, "upper_mark_eV": -1.9}, "Sn 5s": {"electrons_per_atom": 1.3, "centre_eV": -8.74, "lower_mark_eV": -9.9, "upper_mark_eV": -3.5}, "Sn 5p": {"electrons_per_atom": 2.9, "centre_eV": -3.97, "lower_mark_eV": -6.2, "upper_mark_eV": -0.6}}, "states_at_the_fermi_level_per_eV_per_atom": 0.53, "mean_states_per_eV_per_atom_in_ranges_from_the_fermi_level": {"−1.5 to 0 eV": 0.52, "−0.3 to 0 eV": 0.54, "0 to 0.3 eV": 0.52, "0 to 1.5 eV": 0.39}, "shares_at_the_fermi_level_percent": {"Hf 5d": 31, "Rh 4d": 25, "Sn 5p": 19, "Pd 4d": 17, "Sn 5s": 2, "the rest": 7}, "states_at_the_fermi_level_per_eV_per_atom_of_its_element": {"Hf 5d": 0.65, "Rh 4d": 0.52, "Pd 4d": 0.36, "Sn 5s": 0.033, "Sn 5p": 0.4}}, "structure": {"cell": {"a": 6.508}, "sites": [["Hf", "4a", 0, 0, 0], ["Rh", "4c", 0.25, 0.25, 0.25], ["Pd", "4d", 0.75, 0.75, 0.75], ["Sn", "4b", 0.5, 0.5, 0.5]], "relaxed_in": "r²SCAN", "starting_structure": "a calculated one from the Alexandria database"}, "ground_state": {"method": "r²SCAN", "program": "our DFT code", "energy_above_hull_meV_per_atom": 68, "magnetic_order": "none"}, "notes_on_the_results": {"notes": ["Within 1.5 eV of the Fermi level the density of states, per eV and atom and averaged over about 0.1 eV, is highest (0.93) at −0.80 eV. It stays above half of that from −1.03 to +0.38 eV. Within 1.5 eV of the Fermi level it is lowest (0.078) at −1.40 eV."]}, "run_times": {"this_property": ["Our DFT code, r²SCAN single point with density of states (4 atoms, 10×10×10 k-mesh, 18×18×18 k-mesh for the density of states): 18 s on 4 vCPUs (AMD EPYC)."]}}